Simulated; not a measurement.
{"formula": "RbSbP2S6", "space_group": "P2_1", "property": "refractive index and optical absorption", "method": {"name": "r²SCAN+rVV10 by independent particles, moved to HSE06's gap, without excitons, local fields, phonons or spin–orbit coupling", "program": "dft", "known_error": "In our tests on 54 crystals with direct gaps over 1.2 eV, it missed the refractive index measured below the gap by 3% on average, while Abbe numbers were about a quarter too high, and absorption near the edge was often only half the measured."}, "notes": ["If p, d or f levels of Sb form a band edge, spin–orbit coupling mixes them, which can brighten a weak or forbidden transition, though not one that parity forbids, and can shrink the spread between polarisations.", "The onsets share the error of HSE06's gap. In our tests on 150 semiconductors to which it gave 1 to 4 eV, HSE06 missed the measured gap by 0.3 eV on average, and was up to about 1 eV too narrow in ionic ones.", "Coordinates of k are in the reciprocal axes of the conventional cell.", "The remaining notes are on the crystal's structure and ground state.", "The gap in r²SCAN+rVV10 is typically 20 to 30% too narrow, by our tests."], "structure": {"cell": {"a": 6.716, "b": 7.662, "c": 9.858, "beta": 92.02}, "sites": [["Rb", "2a", 0.205, 0, 0.004], ["Sb", "2a", 0.3102, 0.2796, 0.485], ["P", "2a", 0.1946, 0.7012, 0.3305], ["P", "2a", 0.288, 0.4775, 0.201], ["S", "2a", 0.0666, 0.2886, 0.7445], ["S", "2a", 0.0811, 0.2947, 0.2421], ["S", "2a", 0.1746, 0.587, 0.5207], ["S", "2a", 0.3094, 0.5536, 0.0118], ["S", "2a", 0.4127, 0.8881, 0.3274], ["S", "2a", 0.4545, 0.9001, 0.6947]], "relaxed_in": "r²SCAN+rVV10", "starting_structure": "a guess, made by putting other elements into another crystal's structure, and relaxing or resizing it with learned potentials"}, "values": {"refractive_index_at_long_wavelengths": 2.42, "electronic_permittivity": 5.85, "refractive_index_at_589_nm": 2.57, "refractive_index_at_589_nm_by_polarisation": {"along b": 2.48, "at 29° from a": 2.55, "at 31° from c": 2.68}, "birefringence_at_long_wavelengths": 0.174, "birefringence_at_589_nm": 0.199, "abbe_number": 12, "onset_of_direct_absorption_at_1_per_μm_eV": 3.33, "onset_above_band_gap_eV": 0.2, "onset_of_direct_absorption_at_10_per_μm_eV": 3.54, "direct_absorption_at_589_nm_per_μm": 0, "efficiency_of_an_ideal_solar_cell_0.5_μm_thick_by_direct_absorption_percent": 2.1}, "ground_state": {"method": "r²SCAN+rVV10", "program": "dft", "energy_above_hull_meV_per_atom": 0, "magnetic_order": "none"}, "notes_on_the_results": {"notes": ["Every transition is moved up by 0.62 eV, which makes the least direct gap 3.13 eV, as in HSE06. That is also its band gap.", "The transition across r²SCAN+rVV10's least direct gap, at the zone-boundary point k = (0.5, 0, 0), is forbidden or nearly so: its Kane energy 2|p|²/m is under 0.01 eV. The first transition at that point whose mean Kane energy is 1 eV or more lies 1.31 eV higher.", "Some polarisation reaches 1 per μm at 3.30 eV, and at 3.41 eV all of them do, a spread of 0.11 eV. The first polarisation lies nearly perpendicular to the bc plane and the last along c, 84° apart.", "Up to 10 eV, the mean ε₂, smoothed by 0.1 eV, has peaks of 8.3 at 4.4 eV and 6.3 at 8.4 eV.", "Sunlight (AM1.5G) offers 1.3 mA/cm² above the band gap of 3.13 eV, of which a film 500 nm thick on a mirror, with no reflection at its front, absorbs 0.8. With only the radiative loss of a perfect absorber with that gap, a film's efficiency would be 2.1%.", "Spin–orbit coupling, which is left out, narrows the band gap by 0.06 eV, but hardly changes the least direct one."]}, "run_times": {"this_property": ["HSE06 single point with band energies (20 atoms, 24 k-points, bands at 5 k-points): 26 s on 32 vCPUs (Intel Xeon).", "r²SCAN+rVV10 single point with independent-particle optics (20 atoms, 36 k-points, 18-point k-mesh for the optics, 162 bands, k·p interpolation between the k-points): 45 s on 16 vCPUs (Intel Xeon).", "r²SCAN+rVV10 single point with independent-particle optics (20 atoms, 36 k-points, 1 k-point for the optics, 41 empty bands): 33 s on 16 vCPUs (Intel Xeon).", "Together these used 35 vCPU-minutes."]}}